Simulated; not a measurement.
{"material": "amorphous C₉₅H₅ at 3.457 g/cm³", "family": "covalent amorphous films", "design": {"base": "C", "second": "H", "second_percent": 5, "third": null, "third_percent": 0, "fourth": null, "fourth_percent": 0, "packing": 102}, "nominal_atomic_percent": {"C": 95.0, "H": 5.0}, "method": "One cell of this glass, which learned potentials quenched from the melt and DFT then relaxed. One cell's values scatter about the glass's. Springs hindered gas molecules from forming while it was hot, and where there is Si they also hinder any O from bonding to C or H. The density is an input. So fast a quench leaves far more dangling bonds than a real film has, and the composition may really crystallise or unmix. VASP then calculated the cells in r²SCAN+rVV10 at one k-point, without spin. A cell counts as relaxed if no force is over 0.15 eV/Å. A learned potential proposes how the ions follow a strain or a field, and directions in which it slides are pinned. That can leave one cell's modulus a fifth too high. The moduli are Voigt's averages, an upper bound. Neighbours are counted within 0.4 Å of the sum of their covalent radii but not across four-membered rings, and their means are over the atoms other than hydrogen. The mean bond length averages each kind of bond's median, and leaves out bonds to hydrogen. The formation energy is from the elements' crystals and molecules, whose runs had their own cutoff and k-meshes, with no correction. The electrons' responses are plain r²SCAN's. The spectrum is of independent electrons on a finer mesh, with the empty bands raised by HSE06's shift. The index is at 633 nm, from ε∞ in a finite field, with that spectrum's dispersion. A defect's absorption can pull a cell's index below √ε∞.", "check_against_measurements": {"summary": "Against measurements on deposited films, at their measured densities, this method's mean error, and its root-mean-square error in a change, were: Young's modulus 15% high and 31% (9 cases, and 4 with no value); index 31% high and 76% (10 cases, and 7 with no value); dielectric constant κ 4% low and 23% (13 cases, and 1 with no value). Over amorphous materials of all sorts, they were 1% high and 2% for 50 bond lengths, and 1% high and 13% for 53 coordination numbers. The index did no better than predicting no change. No formation energy or thermal conductivity was compared.", "properties": {"Young's modulus": {"bar": "missed, with an error in a change of 31%, against a bar of 22% and 143% for predicting no change", "least_change_taken_as_resolved": "37%"}, "dielectric constant κ": {"bar": "missed, with an error in a change of 23%, against a bar of 15% and 40% for predicting no change", "least_change_taken_as_resolved": "27%"}, "mean bond length": {"bar": "missed, with an error in a change of 2.7% among films, against a bar of 2% and 22% for predicting no change", "least_change_taken_as_resolved": "4%"}, "mean coordination number": {"bar": "missed, with an error in a change of 13% (15% among films), against a bar of 10% and 69% for predicting no change", "least_change_taken_as_resolved": "17%"}}, "failed": {"refractive index": "an error in a change of 76%, against a bar of 3.5% and 18% for predicting no change"}}, "atoms_in_the_cell": {"C": 99, "H": 6}, "density_g_per_cm3": 3.457, "youngs_modulus_gpa": 994.074, "mean_coordination": 3.859, "mean_bond_length_angstrom": 1.498, "formation_energy_ev_per_atom": 0.58, "pressure_gpa": 36.456, "bulk_modulus_gpa": 515.407, "shear_modulus_gpa": 421.737, "failures": [], "structure_from_the_learned_potential": {"cubic_cell_side_angstrom": 8.311, "positions_angstrom": {"C": [[6.318, 0.413, 3.761], [7.339, 1.849, 5.308], [5.01, 7.861, 3.219], [2.464, 4.366, 6.587], [1.188, 3.869, 1.602], [2.961, 5.765, 2.192], [5.85, 8.045, 8.023], [5.06, 3.873, 3.875], [1.342, 2.291, 6.005], [6.609, 0.535, 5.233], [1.382, 2.298, 1.731], [3.687, 0.269, 3.367], [3.589, 0.44, 7.314], [5.063, 2.233, 8.166], [8.085, 8.104, 7.284], [7.028, 7.577, 1.924], [4.987, 0.102, 0.868], [0.098, 6.534, 7.449], [4.87, 8.231, 6.816], [6.501, 4.066, 4.432], [2.523, 4.348, 2.406], [1.799, 7.699, 5.516], [7.268, 7.695, 3.38], [5.236, 6.841, 4.233], [5.049, 2.038, 5.457], [5.327, 6.075, 1.102], [1.119, 3.772, 5.896], [2.238, 7.964, 6.863], [7.254, 3.18, 0.1], [3.331, 5.958, 4.499], [3.768, 1.932, 7.39], [8.038, 4.388, 6.462], [0.525, 0.011, 5.144], [2.141, 6.689, 4.683], [1.225, 0.021, 0.707], [1.122, 0.373, 7.576], [7.545, 7.932, 5.892], [7.984, 4.366, 7.948], [4.996, 2.356, 3.962], [7.358, 0.676, 1.303], [0.485, 0.948, 1.559], [8.185, 5.793, 6.04], [3.836, 2.566, 6.044], [6.642, 6.542, 4.287], [1.282, 6.111, 8.272], [5.402, 4.633, 6.588], [5.756, 6.069, 6.739], [3.668, 8.1, 0.331], [7.449, 5.903, 0.055], [2.582, 0.317, 1.149], [7.226, 2.993, 1.403], [8.14, 3.845, 2.242], [6.398, 2.542, 6.187], [2.549, 2.408, 8.082], [5.32, 0.668, 5.736], [2.362, 6.623, 7.507], [3.805, 3.731, 1.795], [3.637, 4.37, 0.492], [6.282, 1.825, 3.303], [3.898, 5.749, 0.833], [7.255, 5.285, 3.861], [7.353, 5.171, 2.38], [0.359, 5.462, 4.408], [1.282, 2.042, 3.226], [1.917, 6.736, 2.383], [7.226, 2.723, 4.074], [2.636, 1.826, 1.14], [4.326, 6.613, 5.197], [3.78, 1.793, 3.282], [0.213, 3.124, 3.553], [3.819, 4.079, 5.969], [3.622, 6.679, 8.066], [6.573, 3.957, 5.934], [1.064, 4.13, 4.434], [2.639, 2.009, 5.333], [1.147, 4.526, 0.238], [1.082, 0.578, 2.919], [4.553, 6.818, 6.605], [0.364, 1.449, 5.423], [2.459, 8.181, 2.548], [1.111, 6.582, 3.684], [5.502, 7.443, 1.855], [0.359, 7.9, 3.737], [1.312, 1.858, 7.442], [2.476, 3.9, 3.837], [0.975, 6.874, 1.194], [5.918, 5.039, 1.924], [7.041, 0.581, 8.094], [3.676, 4.488, 4.532], [7.838, 6.379, 1.449], [4.998, 4.261, 2.496], [5.078, 1.609, 1.176], [6.443, 1.827, 1.842], [2.464, 3.934, 7.991], [6.964, 6.565, 5.755], [6.112, 6.447, 8.137], [3.864, 2.229, 1.866], [2.551, 2.405, 3.912], [6.476, 2.139, 7.616]], "H": [[4.869, 3.304, 0.079], [2.368, 5.602, 6.645], [5.357, 4.317, 7.601], [2.759, 0.943, 5.327], [0.452, 2.323, 7.911], [3.504, 0.061, 4.402]]}}, "structure_relaxed_by_dft": {"cubic_cell_side_angstrom": 8.311, "positions_angstrom": {"C": [[6.282, 0.4, 3.742], [7.323, 1.857, 5.292], [5.0, 7.833, 3.157], [2.442, 4.38, 6.595], [1.202, 3.898, 1.634], [2.97, 5.799, 2.708], [5.851, 8.042, 7.971], [5.049, 3.89, 3.875], [1.334, 2.278, 6.047], [6.609, 0.551, 5.226], [1.391, 2.305, 1.75], [3.686, 0.266, 3.367], [3.578, 0.443, 7.299], [5.069, 2.244, 8.17], [8.092, 8.113, 7.294], [7.036, 7.586, 1.916], [4.994, 0.085, 0.826], [0.129, 6.538, 7.446], [4.836, 8.213, 6.748], [6.503, 4.068, 4.424], [2.517, 4.364, 2.494], [1.777, 7.715, 5.563], [7.261, 7.711, 3.385], [5.266, 6.786, 4.141], [5.052, 2.068, 5.457], [5.363, 6.049, 1.035], [1.088, 3.748, 5.91], [2.24, 8.002, 6.9], [7.255, 3.183, 0.101], [3.229, 5.93, 4.302], [3.772, 1.933, 7.398], [8.032, 4.386, 6.471], [0.501, 0.034, 5.172], [2.073, 6.702, 4.749], [1.228, 0.017, 0.733], [1.119, 0.384, 7.611], [7.539, 7.944, 5.907], [7.99, 4.379, 7.964], [4.986, 2.366, 3.953], [7.356, 0.68, 1.295], [0.489, 0.952, 1.572], [8.192, 5.791, 6.028], [3.83, 2.561, 6.053], [6.664, 6.557, 4.274], [1.315, 6.097, 8.294], [5.407, 4.634, 6.584], [5.769, 6.074, 6.694], [3.676, 8.076, 0.304], [7.475, 5.91, 0.038], [2.594, 0.299, 1.167], [7.23, 2.991, 1.4], [8.144, 3.856, 2.248], [6.384, 2.547, 6.184], [2.554, 2.408, 8.098], [5.321, 0.692, 5.718], [2.373, 6.686, 7.559], [3.794, 3.774, 1.806], [3.58, 4.413, 0.52], [6.264, 1.825, 3.298], [4.06, 5.657, 0.549], [7.262, 5.289, 3.857], [7.366, 5.185, 2.375], [0.351, 5.469, 4.442], [1.276, 2.043, 3.239], [1.897, 6.756, 2.479], [7.211, 2.713, 4.063], [2.646, 1.827, 1.153], [4.307, 6.569, 5.023], [3.775, 1.794, 3.285], [0.207, 3.126, 3.558], [3.826, 4.08, 5.989], [3.698, 6.618, 7.894], [6.584, 3.96, 5.932], [1.053, 4.115, 4.454], [2.629, 1.991, 5.36], [1.156, 4.532, 0.256], [1.068, 0.6, 2.94], [4.538, 6.784, 6.498], [0.348, 1.459, 5.452], [2.437, 8.198, 2.587], [1.046, 6.641, 3.739], [5.505, 7.434, 1.806], [0.327, 7.943, 3.769], [1.318, 1.86, 7.476], [2.467, 3.84, 3.883], [1.01, 6.848, 1.239], [5.936, 5.041, 1.905], [7.044, 0.591, 8.082], [3.671, 4.454, 4.565], [7.857, 6.381, 1.452], [4.989, 4.311, 2.5], [5.074, 1.602, 1.168], [6.438, 1.823, 1.834], [2.439, 3.936, 8.004], [6.967, 6.57, 5.745], [6.144, 6.462, 8.083], [3.867, 2.247, 1.868], [2.543, 2.373, 3.94], [6.484, 2.142, 7.614]], "H": [[4.944, 3.29, 0.086], [2.285, 5.48, 6.527], [5.402, 4.315, 7.599], [2.76, 0.931, 5.363], [0.466, 2.333, 7.941], [3.535, 0.056, 4.409]]}}, "run_times": ["melt and quenches on learned NEPs in LAMMPS, and an anneal on PET-MAD-S 1.6, 6 runs (101 to 106 atoms): 7,143 to 7,584 s each on 4 vCPUs (AMD EPYC).", "r²SCAN+rVV10 relaxation in VASP, 6 runs (101 to 106 atoms): 232 to 1,018 s each on 16 vCPUs (AMD EPYC, Intel Xeon).", "r²SCAN response to a field in VASP (106 atoms): 2,094 s on 16 vCPUs (AMD EPYC).", "a step, with no result: 1,890 s on 16 vCPUs (Intel Xeon).", "r²SCAN+rVV10 elastic constants in VASP, 5 runs (101 to 106 atoms): 493 to 1,128 s each on 16 vCPUs (AMD EPYC, Intel Xeon).", "HSE06 levels in VASP, 4 runs (101 to 106 atoms): 135 to 406 s each on 16 vCPUs (AMD EPYC, Intel Xeon).", "r²SCAN optical spectrum in VASP, 4 runs (101 to 106 atoms): 332 to 709 s each on 16 vCPUs (AMD EPYC, Intel Xeon).", "r²SCAN response to a field in VASP, with no result, 3 runs: 28 to 1,668 s each on 16 vCPUs (AMD EPYC, Intel Xeon).", "r²SCAN+rVV10 elastic constants in VASP, with no result: 336 s on 16 vCPUs (AMD EPYC)."]}